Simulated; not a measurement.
{"formula": "Mg11Co2", "space_group": "I-43m", "property": "Bader charges", "method": {"name": "r²SCAN, with Bader's analysis of the density", "program": "our DFT code", "known_error": "In our tests on over 100 crystals, our DFT code's and VASP's mean charges of an element differed by 0.01 e in the median, and by about 0.3 e at most, in perchlorates, where our DFT code's match a calculation with all the electrons."}, "notes": ["Sites are numbered by element in the order of the structure's list, and are given only where an element's atoms differ by 0.05 e or more.", "A Bader charge is not an oxidation state: in a salt it's usually smaller, and in an alloy it also counts how the atoms share the space.", "Our own script averages the atoms' charges, and gives any maximum of the density on a bond between two like atoms of a non-metal or metalloid to those atoms.", "Electrons between the atoms, as in an electride, count as an atom's unless the density has a maximum there.", "The remaining notes are on the crystal's structure and ground state.", "r²SCAN puts the magnetic metals Cr, Fe and Co too low in energy beside many of their compounds, so one that has been made can seem unstable, most of all where that element is among its competing phases.", "r²SCAN can give a metal moments that are too large, or that the real one lacks, and can choose the wrong order."], "caution": "The crystal's structure or ground state is in some doubt; see the notes after the results.", "structure": {"cell": {"a": 10.076}, "sites": [["Mg", "8c", 0.1011, 0.1011, 0.1011], ["Mg", "12e", 0.3508, 0, 0], ["Mg", "24g", 0.1965, 0.1965, 0.5564], ["Co", "8c", 0.3357, 0.3357, 0.3357]], "relaxed_in": "r²SCAN", "starting_structure": "a guess, made by putting other elements into another crystal's structure, and relaxing or resizing it with learned potentials"}, "values": {"mean_charges_e": {"Mg": 1.13, "Co": -6.05}, "charges_of_unlike_sites_e": {"Mg1": 1.27, "Mg2": 0.96, "Mg3": 1.17}, "mean_basin_volumes_Å3": {"Mg": 10.7, "Co": 67.4}, "electrons_outside_the_atoms_per_formula_unit": 0.32}, "ground_state": {"method": "r²SCAN", "program": "our DFT code", "energy_above_hull_meV_per_atom": 90, "magnetic_order": "antiferromagnetic"}, "notes_on_the_results": {"notes": ["The density has maxima away from the nuclei, whose 0.32 electrons per formula unit belong to no atom.", "The remaining notes are on the crystal's structure and ground state.", "In its magnetic order, a distortion strains the crystal by up to 0.2% and shifts atoms by up to 0.03 Å, which is averaged out in the structure that is given."]}, "run_times": {"this_property": ["Our DFT code, r²SCAN single point with Bader charges, with its SCF unconverged (26 atoms, 192 k-points, spin-polarised): 24 min on 16 vCPUs (Intel Xeon).", "Our DFT code, r²SCAN single point with Bader charges (26 atoms, 192 k-points, spin-polarised): 12 min on 32 vCPUs (Intel Xeon).", "Together these used 13 vCPU-hours."]}}